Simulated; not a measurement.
{"subject": "Segregation of Pt to the coincidence interface of Rh(111) with Al-terminated α-Al2O3(0001)", "series": ["Guests at the coincidence interface of Rh(111) with Al-terminated α-Al2O3(0001), in which the guest changes", "Pt at the interfaces of Rh (fcc), in which the other material or the faces that meet changes"], "method": "Plane-wave PAW r²SCAN, at a cutoff of 570 eV, with no spin–orbit coupling, zero-point energy or entropy. The periodic cell has 164 sites and one guest for every 0.75 nm² of the interface, 9.3 Å from its images. Its size is fixed, and its second interface, whose atoms are held, is 15.2 Å away across the Rh. The learned potential PET-MAD proposed forms at the interface from 19 starts. r²SCAN relaxed 4 of those forms, mostly the likeliest to be lowest. The perfect crystal, in a cell of 108 sites, was searched likewise. The starts had the guest both on sites and in holes, and an atom that it replaces goes to the perfect crystal. A guest beside a vacancy wasn't tried, and a large one may lie lower there. Nor was it tried on the sites of the Al2O3 or inside that, where it may lie lower. Relaxations ran to 0.015 eV/Å, looser than the program's default, on 6 k-points with a Gaussian smearing of 0.25 eV. Each energy is a single point on 33 k-points, at a smearing of 0.15 eV, with a search for lower electronic states, extrapolated to no smearing. In those the program solves a few k-points and interpolates to the rest, which isn't its default, and the search's trials take a coarser mesh. The other cells' meshes are about as dense. The other methods are such single points on r²SCAN's lowest structures, scaled to their own volume of Rh: PBEsol (510 eV, lengths × 0.9943) and RPBE (510 eV, lengths × 1.0142). Neighbours are an element's atoms up to 1.25 times as far as its nearest. A Bader charge is left out where the program warned that the basins are ill-defined. A segregation energy is a form's energy less that of the guest's lowest form in the perfect crystal, so a negative one means that the interface binds it. Whether the guest would dissolve or precipitate isn't tested.", "known_errors": "In our tests on 6 cases at interfaces, twice the area moved the lowest segregation energy by 0.04 eV on average (8% of the mean size, and at most 0.11 eV), and the change in the work of separation by 0.07 eV on average (8% of the mean size, and at most 0.18 eV). Harder searches on other potentials found a form over 0.05 eV lower, in the bulk or at the interface, in none of 20 random cases, and on the faces in 4 of 20. None of those tests had a compound wire or SiO2. ", "lab_check": "Too few measurements could be compared to pass or fail our segregation energies at interfaces. Against the only one, a loosely measured enthalpy at Al's interface with Al₂O₃, r²SCAN bound the guest too weakly, by 57% of the measured size.", "clean_interface": {"method": "r²SCAN", "surface_cells_of_wire_and_partner": [3, 1], "angle_between_their_shortest_lattice_vectors_deg": 30.0, "wire_strain_percent": 0, "partner_principal_strains_percent": [-2.2, -2.2], "wire_thickness_A": 15.2, "partner_thickness_A": 9.7, "wire_atoms_in_a_full_layer": 12, "wire_atoms_added_at_the_interface": 0, "wires_outer_layers": [{"atoms": 12, "spacing_from_the_partners_first_layer_A": 1.94}], "pairs_across_the_interface": {"Rh-Al": {"shortest_A": 2.54, "within_3.16_A": {"pairs_per_nm2": 16.0, "mean_A": 2.54}}, "Rh-O": {"shortest_A": 2.33, "within_2.5_A": {"pairs_per_nm2": 16.0, "mean_A": 2.33}}}, "work_of_separation_J_m2": 1.43, "work_of_parting_one_layer_within_the_wire_J_m2": 4.7, "found_by": "learned potentials' searches over translations and the number of the wire's atoms, with the lowest forms relaxed in r²SCAN. The orientation and termination were chosen, and the interface was kept sharp.", "works_between_the_materials": "They're of this form in a slab with the oxide's far face bare, since a second interface raises them."}, "doubts": ["Some of these results are doubtful; see the notes after them."], "in_the_perfect_crystal": [{"form": "in place of Rh", "r²SCAN": {"site_without_the_guest": {"neighbours": "12 Rh at a mean 2.69 Å", "Voronoi_volume_A3": 13.7}, "guest_to_neighbours_A": {"Rh": [2.71, 2.71, 2.71, 2.71, 2.71, 2.71, 2.71, 2.71, 2.71, 2.71, 2.71, 2.71]}, "guest_Voronoi_volume_A3": 14.0, "largest_move_of_the_host_A": 0.02, "guest_Bader_charge_e": -0.32, "guest_Hirshfeld_moment_muB": 0.0}, "PBEsol": {"guest_Hirshfeld_moment_muB": 0.0}, "RPBE": {"guest_Hirshfeld_moment_muB": 0.0}}], "at_the_interface": [{"form": "in place of Rh, 1.0 Å from the plane (the tightest site)", "such_places_per_nm2": 15.99, "r²SCAN": {"site_without_the_guest": {"neighbours": "1 O at a mean 2.33 Å, 1 Al at a mean 2.54 Å and 9 Rh at a mean 2.69 Å", "Voronoi_volume_A3": 13.5}, "guest_to_neighbours_A": {"O": [2.48], "Al": [2.53], "Rh": [2.63, 2.64, 2.65, 2.66, 2.68, 2.69, 2.69, 2.81, 2.81]}, "guest_Voronoi_volume_A3": 14.0, "largest_move_of_the_host_A": 0.1, "guest_Hirshfeld_moment_muB": 0.01, "segregation_energy_eV": 0.02}, "PBEsol": {"guest_Hirshfeld_moment_muB": 0.0}, "RPBE": {"guest_Hirshfeld_moment_muB": 0.0}}, {"form": "in place of Rh, 3.1 Å from the plane (the roomiest site)", "such_places_per_nm2": 5.33, "r²SCAN": {"site_without_the_guest": {"neighbours": "12 Rh at a mean 2.70 Å", "Voronoi_volume_A3": 13.8}, "guest_to_neighbours_A": {"Rh": [2.7, 2.7, 2.7, 2.7, 2.71, 2.71, 2.71, 2.71, 2.71, 2.73, 2.73, 2.73]}, "guest_Voronoi_volume_A3": 14.1, "largest_move_of_the_host_A": 0.03, "guest_Bader_charge_e": -0.29, "guest_Hirshfeld_moment_muB": 0.01, "segregation_energy_eV": 0.04}}, {"form": "in place of Rh, 3.1 Å from the plane", "such_places_per_nm2": 5.33, "r²SCAN": {"site_without_the_guest": {"neighbours": "12 Rh at a mean 2.68 Å", "Voronoi_volume_A3": 13.5}, "guest_to_neighbours_A": {"Rh": [2.68, 2.68, 2.68, 2.69, 2.69, 2.69, 2.7, 2.7, 2.7, 2.7, 2.7, 2.7]}, "guest_Voronoi_volume_A3": 13.8, "largest_move_of_the_host_A": 0.03, "guest_Hirshfeld_moment_muB": 0.01, "segregation_energy_eV": 0.06}}, {"form": "in place of Rh, 3.2 Å from the plane", "such_places_per_nm2": 5.33, "r²SCAN": {"site_without_the_guest": {"neighbours": "12 Rh at a mean 2.68 Å", "Voronoi_volume_A3": 13.5}, "guest_to_neighbours_A": {"Rh": [2.68, 2.68, 2.68, 2.69, 2.69, 2.69, 2.7, 2.7, 2.7, 2.7, 2.7, 2.7]}, "guest_Voronoi_volume_A3": 13.8, "largest_move_of_the_host_A": 0.03, "guest_Hirshfeld_moment_muB": 0.01, "segregation_energy_eV": 0.07}}], "lowest_form": {"segregation_energy_eV": {"r²SCAN": 0.02, "PBEsol": 0.02, "RPBE": -0.02}, "agreement": "In r²SCAN, PBEsol and RPBE the value is within 0.05 eV of zero."}, "cohesion": {"method": "The cell is parted between its two materials by 13 Å of vacuum, with a dipole correction, and relaxed. The change in the work of separation is the guest's energy on the faces less that in its lowest form at the interface (Rice and Wang's measure), so a positive one strengthens it and a negative one embrittles it. This is ideal brittle parting, with no plasticity, and it matters only as far as the guest gathers there. r²SCAN relaxed 2 of the potential's forms on the faces. The two materials stay joined at the cell's second interface.", "lab_check": "This sort missed its lab check, of the sign of a guest's effect on adhesion. With the guest in the lowest form that counted on either face, r²SCAN (in some cases r²SCAN+rVV10) had the right sign in 12 of 13 cases where it lowers a measured adhesion, and in 6 of 11 where it raises one (3 of 11 before we found values on oxides' faces unsound, and stopped counting them). With the guest kept on the wire's face those were 9 of 13 and 9 of 11. Most of the measurements are loose, and a bare face can be far more reactive than a real one.", "doubts": ["Some of these results are doubtful; see the notes after them."], "with_the_guest_on_the_face_of_the_wire": {"form": "in place of Rh, in the outermost plane of the face of Rh", "r²SCAN": {"site_without_the_guest": {"neighbours": "9 Rh at a mean 2.68 Å"}, "guest_to_neighbours_A": {"Rh": [2.7, 2.7, 2.7, 2.7, 2.7, 2.7, 2.73, 2.73, 2.73]}, "largest_move_of_the_host_A": 0.02, "guest_Bader_charge_e": -0.37, "guest_Hirshfeld_moment_muB": 0.1, "change_in_work_function_eV": 0.04, "segregation_energy_eV": -0.36}, "PBEsol": {"guest_Hirshfeld_moment_muB": 0.0}, "RPBE": {"guest_Hirshfeld_moment_muB": 0.0}, "change_in_work_of_separation_eV_per_guest": {"r²SCAN": -0.38, "PBEsol": -0.37, "RPBE": -0.31}, "at_this_coverage": {"r²SCAN": {"J_m2": -0.08, "percent_of_the_clean_work": -5.7}}, "agreement": "The methods agree on the sign. In r²SCAN, PBEsol and RPBE it lowers the work of this parting, which may not be the easiest. They span 0.07 eV, or 18% of the largest."}, "with_the_guest_on_the_face_of_the_other_material": "No value is given. In this cell a guest there can trade electrons with the wire, through the second interface, which it couldn't once they were parted. ", "notes_on_the_results": {"doubts": ["In r²SCAN, on the faces, the cell without the guest is magnetic, which may be an artefact."]}}, "structure": {"about": "The lowest form at the interface, relaxed in r²SCAN, in Å, from the guest outwards. The interface is normal to z.", "cell": [[8.062, 4.655, 0.0], [-8.062, 4.655, 0.0], [0.0, 0.0, 24.9]], "atoms": "Pt 0.00 0.00 0.00; O 0.03 -0.06 2.48; Al -1.36 0.79 1.99; Rh -1.39 -2.24 0.03; Rh 1.24 2.32 0.03; Rh 1.24 -2.35 0.03; Rh 2.66 0.10 0.03; Rh 1.32 0.81 -2.19; Rh -1.39 0.80 -2.16; Rh -0.03 -1.55 -2.20; Rh -1.38 2.44 0.04; Rh -2.81 -0.02 0.04; O -1.34 -2.19 2.38; O 1.19 2.32 2.38; O 1.19 -2.33 2.38; O 2.68 0.14 2.38; Al 2.65 -1.52 1.98; O -1.34 2.46 2.37; O -2.83 -0.01 2.37; Al 1.31 0.80 3.38; Rh 2.65 -1.53 -2.13; Rh -2.72 -1.53 -2.15; Rh -0.03 3.13 -2.16; Al -0.03 -1.53 3.63; Al -1.38 -3.85 1.99; Al 2.65 3.12 1.99; Al -2.72 -1.53 3.35; Rh 1.31 -0.75 -4.34; Rh 1.31 -3.86 -2.15; Rh -1.38 -0.75 -4.34; Rh -0.03 1.58 -4.34; Rh -4.00 2.31 0.04; Rh -1.38 -3.86 -2.13; Rh 4.00 0.80 -2.16; Rh 4.06 2.31 0.04; Rh -4.07 0.80 -2.16; Al -0.03 3.12 3.61; O 1.32 -0.66 4.56; O 0.06 1.53 4.56; O -1.47 -0.80 4.56; O -3.98 2.26 2.37; O 0.05 4.59 2.37; O 4.08 2.26 2.37; Rh 5.26 -0.02 0.04; Al 1.31 -3.85 3.35; Rh -0.03 -3.08 -4.33; Rh 2.66 1.58 -4.33; Rh -2.72 1.57 -4.32; Rh -5.41 0.11 0.04; O 2.57 1.53 4.54; Al 4.00 0.80 3.61; Al -4.06 0.80 3.61; O 0.05 -3.14 4.54; O -2.71 1.67 4.53; Al -1.38 0.80 5.48; O 5.22 -0.01 2.37; O -5.38 0.14 2.37; Rh 2.65 -3.08 -4.33; Rh 4.00 -0.75 -4.33; Rh 5.34 -1.53 -2.15; Rh -2.72 -3.08 -4.33; Rh -4.06 -0.75 -4.33; Rh -5.41 -1.53 -2.13; O -2.71 -2.99 4.54; O 2.57 -3.12 4.54; O -3.99 -0.81 4.53; O 4.08 -0.81 4.54; Al 1.31 0.80 5.97; Al 2.66 -1.53 5.48; Al 5.34 -1.53 3.35; Rh -0.03 0.02 -6.53; Al -2.72 -1.53 5.96; O -0.14 0.06 6.75; Al -1.38 -3.86 5.48; Rh 1.31 -2.31 -6.53; Rh 2.66 0.02 -6.53; Rh -1.38 -2.31 -6.53; Rh 1.31 2.35 -6.53; Rh -2.72 0.02 -6.53; Rh -1.38 2.35 -6.53; Al 1.31 -3.86 5.95; O -1.36 2.24 6.75; O 1.40 -2.24 6.75; O -2.64 0.10 6.75; O 2.68 -0.08 6.75; O -1.36 -2.41 6.75; O 1.40 2.42 6.75; Al -5.41 -1.53 5.48; Al -0.03 -1.53 7.80; Rh 4.00 -2.30 -6.53; Rh 6.68 -0.75 -4.33; Rh -0.03 -4.63 -6.52; Rh -4.07 -2.31 -6.52; Rh -8.03 -0.02 0.04; O 6.60 -0.80 4.53; Rh -6.75 -0.75 -4.33; O 3.90 -2.27 6.75; Al 5.34 -1.53 5.95; O 3.90 2.39 6.75; O -6.74 -0.65 4.54; Al -1.38 0.80 8.05; Al -0.03 3.13 7.80; Rh 5.34 0.02 -6.53; Rh -5.41 0.02 -6.53; Al 2.66 -1.53 8.05; O -5.39 -0.08 6.75; O 5.43 0.09 6.74; Al 4.00 0.80 7.80; Al -4.06 0.80 7.80; Rh 1.31 0.80 -8.72; Rh -0.03 -1.53 -8.74; Rh -1.38 0.80 -8.73; Al -1.37 -3.86 8.05; O -1.30 -0.75 8.92; O 1.27 -0.82 8.92; O -0.07 1.64 8.92; Rh 2.65 -1.53 -8.74; Rh -2.72 -1.53 -8.72; Rh -0.03 3.12 -8.74; O -0.07 -3.01 8.92; O -2.76 1.51 8.92; O 2.73 1.57 8.92; Rh 1.31 -3.86 -8.72; Al 1.31 0.80 9.51; Rh 4.00 0.80 -8.74; Rh -1.38 -3.86 -8.73; Rh -4.06 0.80 -8.74; O 3.96 -0.69 8.92; O 1.27 3.84 8.92; Al -5.41 -1.53 8.05; O -1.30 3.90 8.92; O -4.10 -0.69 8.92; Al -2.72 -1.53 9.51; Rh 5.34 -1.53 -8.72; Al 1.31 -3.86 9.51; Rh -5.41 -1.53 -8.73; O 7.93 0.06 6.75; O 5.30 1.51 8.92; O -5.33 1.57 8.92; Rh 1.31 -0.74 -10.90; Rh -0.02 1.57 -10.90; Al 5.34 -1.53 9.51; Rh -1.39 -0.76 -10.90; Rh 2.64 1.57 -10.90; Rh -0.02 -3.09 -10.90; Rh -2.72 1.59 -10.90; Rh 2.64 -3.09 -10.90; Rh 4.01 -0.76 -10.90; Rh -2.72 -3.07 -10.90; Rh -4.05 -0.76 -10.90; Rh -0.04 0.02 11.84; Rh 1.31 -2.29 11.84; Rh 2.67 0.02 11.84; Rh -1.36 -2.31 11.84; Rh 1.31 2.36 11.84; Rh -1.36 2.35 11.84; Rh -2.72 0.04 11.84; Rh 3.99 -2.31 11.84; Rh 3.99 2.34 11.84; Rh 6.67 -0.76 -10.90; Rh -6.75 -0.74 -10.90; Rh 5.34 0.03 11.84; Rh -5.40 0.02 11.84; Rh 8.02 0.02 11.84"}, "notes_on_the_results": {"doubts": ["In r²SCAN, at the interface, the cell without the guest is magnetic, which may be an artefact."]}, "run_times": ["relaxations with the learned potential PET-MAD, which propose the guest's sites, 3 runs (108 to 164 atoms): 192 to 362 s each on 16 vCPUs (AMD EPYC).", "r²SCAN relaxation, 4 runs (108 to 109 atoms): 147 to 778 s each on 8 vCPUs (AMD EPYC, Intel Xeon).", "r²SCAN single point, with a search for lower electronic states, in the DFT code, 6 runs (108 to 164 atoms): 41 to 157 s each on one H100.", "r²SCAN single point, with a search for lower electronic states, in the DFT code (108 atoms): 638 s on 16 vCPUs (Intel Xeon 6975P-C).", "PBEsol stresses of the perfect crystal, for its lattice, in the DFT code (1 atoms): 6 s on 16 vCPUs (AMD EPYC).", "PBEsol single point, with a search for lower electronic states, in the DFT code (108 atoms): 192 s on 16 vCPUs (AMD EPYC).", "PBEsol single point, with a search for lower electronic states, in the DFT code, 3 runs (108 to 164 atoms): 21 to 48 s each on one H200.", "RPBE stresses of the perfect crystal, for its lattice, in the DFT code (1 atoms): 5 s on 16 vCPUs (AMD EPYC).", "RPBE single point, with a search for lower electronic states, in the DFT code (108 atoms): 263 s on 16 vCPUs (Intel Xeon).", "RPBE single point, with a search for lower electronic states, in the DFT code, 3 runs (108 to 164 atoms): 23 to 50 s each on one H200.", "r²SCAN relaxation (164 atoms): 18 s on one H200.", "r²SCAN relaxation, 8 runs (164 atoms): 203 to 468 s each on 16 vCPUs (AMD EPYC, Intel Xeon).", "r²SCAN relaxation (164 atoms): 16 s on one H100.", "r²SCAN single point, with a search for lower electronic states, in the DFT code, in which at least one calculation stopped for want of memory (164 atoms): 2,185 s on 16 vCPUs (AMD EPYC).", "r²SCAN single point, with a search for lower electronic states, in the DFT code (164 atoms): 1,693 s on 32 vCPUs (AMD EPYC).", "PBEsol single point, with a search for lower electronic states, in the DFT code, 2 runs (164 atoms): 32 to 36 s each on one H100.", "RPBE single point, with a search for lower electronic states, in the DFT code, 2 runs (164 atoms): 36 to 48 s each on one H100.", "r²SCAN single point, with a search for lower electronic states, in the DFT code (164 atoms): 194 s on one H200."]}